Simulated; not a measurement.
{"formula": "TlOs(PO4)2", "space_group": "P-3", "property": "orbital make-up of the electronic states", "method": {"name": "r²SCAN, with Löwdin's projections of the states", "program": "our DFT code", "known_error": "In our tests on 61 crystals, our DFT code and VASP agreed within 0.05 eV on a centre and 1 point on a share nine times in ten, but another choice of orbitals often changes a share by 10 to 60% of itself, and typically moves a centre by 0.1 eV, or by 0.3 for an early metal's d and 0.7 for a metal's p."}, "notes": ["Our DFT code projects the states on free atoms' orbitals, made orthogonal by Löwdin's method, and our own script averages over energy, so counts and shares are approximate.", "A shell's centre is the mean energy of the middle 80% of its filled states, over all its element's atoms, and its marks are the means around their 10% and 90% points. Its count includes its share of the bonds, so a formally empty shell has one too.", "What a shell has below the lowest energy that is counted, as in the 2s bands of N, O and F, is left out, so its count can be short.", "Energies are from the valence-band top, and states are counted down to −12 eV, or −17 for Tl 6s. A shell may have gaps between its marks, so its centre is a mean and needn't be a level. Weight in a distant band can pull a mark far out, and the centre too.", "The shares of the highest filled and the lowest empty state are means over any states that are degenerate with them. Those within 0.3 eV can differ, since a flatter band nearby can outweigh that state.", "The rest of the states lies in shells that aren't named, such as most elements' outer s, or in no orbital, as between the atoms. Most metals' empty p shells aren't projected on, so their neighbours' counts and shares take in part of that weight.", "These states are calculated without spin–orbit coupling, which would split Os 5d and Tl 6p.", "The remaining notes are on the crystal's structure and ground state.", "With spin–orbit coupling a gap in r²SCAN is usually too narrow, so it needn't be nearer the real one than the gap without.", "The magnetic orders were compared without spin–orbit coupling, which is strong on Os, and can change which is lowest.", "r²SCAN can choose the wrong magnetic order, or give one to a crystal that really has none."], "caution": "The crystal's structure or ground state is in some doubt; see the notes after the results.", "structure": {"cell": {"a": 4.823, "c": 8.65}, "sites": [["Tl", "1a", 0, 0, 0], ["Os", "1b", 0, 0, 0.5], ["P", "2d", "1/3", "2/3", 0.3009], ["O", "2d", "1/3", "2/3", 0.1294], ["O", "6g", 0.0544, 0.3487, 0.3678]], "relaxed_in": "r²SCAN", "starting_structure": "a calculated one, made by putting other elements into a structure from the Materials Project or the Crystallography Open Database and relaxing it with the learned potential PET-OMat"}, "values": {"filled_shells": {"Tl 6s": {"electrons_per_atom": 2.0, "centre_eV": -2.46, "lower_mark_eV": -4.7, "upper_mark_eV": -0.7}, "Tl 6p": {"electrons_per_atom": 0.4, "centre_eV": -3.26, "lower_mark_eV": -5.6, "upper_mark_eV": -1.4}, "Os 5d": {"electrons_per_atom": 5.3, "centre_eV": -4.61, "lower_mark_eV": -9.2, "upper_mark_eV": -0.4}, "P 3p": {"electrons_per_atom": 1.1, "centre_eV": -6.07, "lower_mark_eV": -8.8, "upper_mark_eV": -2.5}, "O 2p": {"electrons_per_atom": 5.0, "centre_eV": -3.98, "lower_mark_eV": -8.2, "upper_mark_eV": -1.3}}, "shares_within_0.3_eV_of_the_valence_band_top_percent": {"O 2p": 57, "Os 5d": 39, "Tl 6s": 1, "P 3p": 1, "the rest": 2}, "shares_within_0.3_eV_of_the_conduction_band_bottom_percent": {"Os 5d": 67, "O 2p": 28, "P 3p": 2, "the rest": 4}, "shares_of_the_highest_filled_state_percent": {"O 2p": 60, "Os 5d": 38, "the rest": 2}, "shares_of_the_lowest_empty_state_percent": {"Os 5d": 72, "O 2p": 21, "P 3p": 3, "the rest": 4}}, "ground_state": {"method": "r²SCAN", "program": "our DFT code", "energy_above_hull_meV_per_atom": 6, "magnetic_order": "antiferromagnetic"}, "notes_on_the_results": {"notes": ["The remaining notes are on the crystal's structure and ground state.", "A non-collinear magnetic order, of which none was calculated, is likely to be lower.", "In its magnetic order, a distortion shifts atoms by up to 0.01 Å, which is averaged out in the structure that is given.", "Without a U, the gap in r²SCAN of a compound with moments on an open d shell can be several times too narrow."]}, "run_times": {"this_property": ["Our DFT code, r²SCAN single point with density of states (24 atoms, 72 k-points, 672-point k-mesh for the density of states, spin-polarised): 2.2 min on 16 vCPUs (Intel Xeon)."]}}